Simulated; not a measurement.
{"formula": "BaCd2As2", "space_group": "P-3m1", "property": "infrared spectrum", "method": {"name": "r²SCAN+rVV10, from the harmonic vibrations at Γ and the Born charges, with the response to a field in r²SCAN", "program": "dft", "known_error": "In our tests of r²SCAN on 200 measured infrared and Raman lines of 41 crystals, half of the frequencies were within 1.6% and nine in ten within 7%, soft ones worst, but no intensity was compared with a measurement."}, "notes": ["By symmetry, the optical modes are 2A1g + 2Eg, seen in Raman spectra alone; and 2A2u + 2Eu, seen in infrared spectra alone.", "Only a few kinds of bond are examined in naming a mode's motion, so it may also stretch others.", "The lines are at their harmonic, transverse frequencies. Stability away from Γ wasn't calculated. Intensities are areas, averaged over directions and for a mole of the formula as it's written. A relative one has the largest as 100, and is null where symmetry forbids the line. Brackets give the direction of the field that is absorbed. Only the main shares of the kinetic energy are given."], "caution": "The crystal's structure or ground state is in some doubt; see the notes after the results.", "values": {"infrared_active_lines": 4, "strongest_line_cm-1": 156, "its_intensity_km_per_mol": 866, "total_intensity_km_per_mol": 1353, "highest_polar_longitudinal_frequency_cm-1": 194, "lines": [{"frequency_cm-1": 58, "symmetry": "Eg", "relative_intensity": null, "raman_active": true, "kinetic_energy": "Cd 67%, As 33%"}, {"frequency_cm-1": 82, "symmetry": "Eu (⊥ c)", "relative_intensity": 1, "raman_active": false, "kinetic_energy": "Ba 68%, Cd 30%"}, {"frequency_cm-1": 97, "symmetry": "A1g", "relative_intensity": null, "raman_active": true, "kinetic_energy": "Cd 97%"}, {"frequency_cm-1": 113, "symmetry": "A2u (∥ c)", "relative_intensity": 34, "raman_active": false, "kinetic_energy": "Ba 66%, As 31%"}, {"frequency_cm-1": 142, "symmetry": "A2u (∥ c)", "relative_intensity": 22, "raman_active": false, "kinetic_energy": "Cd 53%, As 40%", "motion": "stretches Cd–As"}, {"frequency_cm-1": 156, "symmetry": "Eu (⊥ c)", "relative_intensity": 100, "raman_active": false, "kinetic_energy": "As 69%, Cd 26%", "motion": "stretches Cd–As"}, {"frequency_cm-1": 165, "symmetry": "Eg", "relative_intensity": null, "raman_active": true, "kinetic_energy": "As 67%, Cd 33%", "motion": "stretches Cd–As"}, {"frequency_cm-1": 166, "symmetry": "A1g", "relative_intensity": null, "raman_active": true, "kinetic_energy": "As 97%", "motion": "stretches Cd–As"}]}, "structure": {"cell": {"a": 4.521, "c": 7.688}, "sites": [["Ba", "1a", 0, 0, 0], ["Cd", "2d", "1/3", "2/3", 0.3708], ["As", "2d", "1/3", "2/3", 0.7367]], "relaxed_in": "r²SCAN+rVV10", "starting_structure": "a calculated one from the Materials Project"}, "ground_state": {"method": "r²SCAN+rVV10", "program": "dft", "energy_above_hull_meV_per_atom": 0, "magnetic_order": "none"}, "notes_on_the_results": {"notes": ["The Born charges, as means over directions and each element's atoms, are 2.82 for Ba, 2.07 for Cd and −3.48 for As. A line's dipole needn't follow from the mean Born charges, since their principal values run from 2.35 to 3.77 for Ba.", "The remaining notes are on the crystal's structure and ground state.", "Learned potentials relaxed some other structures of this formula and put them higher, and DFT didn't calculate them, so one may still be lower.", "At its size, the gap in r²SCAN+rVV10 is typically 20 to 40% too narrow, by our tests, and can be under half the real one."]}, "run_times": {"this_property": ["r²SCAN+rVV10 finite-difference Γ-point phonons with their ground state (5 atoms, 320 k-points): 3.5 min on 4 vCPUs (AMD EPYC 7R43).", "r²SCAN DFPT permittivity and Born charges with their ground state (5 atoms, 320 k-points, 845-point k-mesh for the density and further k-points of its own for the field's response): 3.6 min on 4 vCPUs (Intel Xeon Platinum 8259CL).", "Together these used 28 vCPU-minutes."]}}